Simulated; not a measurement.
{"formula": "MgAl2GeN4", "space_group": "I-42m", "property": "Seebeck coefficient against doping and temperature", "of": {"carriers": "holes"}, "method": {"name": "Boltzmann equation at a constant relaxation time, on r²SCAN's bands with spin–orbit coupling", "program": "The DFT code and BoltzTraP2 26.3.1", "known_error": "In our only tests with gaps over 1 eV in r²SCAN, on three oxides and TiCoSb, whose gaps reach 2.2 eV, it fell short of all 14 measured coefficients, typically by a third."}, "notes": ["BoltzTraP2 interpolated the bands from 281 k-points that symmetry leaves distinct, and misses further points near the edges by about 1 meV.", "Each mass is that of one parabolic band with as many holes and the same conductivity or Seebeck coefficient.", "The values without an axis are for grains of all orientations side by side.", "While one sign of carrier conducts, the coefficient depends on how the relaxation time changes with energy, and not on its length. The second set of values has scattering in proportion to the density of states, which in doped crystals missed measurements by more, nearly always falling short, and sometimes had the wrong sign.", "Doping only moves the Fermi level in the static crystal's bands, which is crude at 10²¹ per cm³. Phonon drag and polarons are left out, and whether the crystal can be so doped or so heated isn't calculated.", "The remaining notes are on the crystal's structure and ground state.", "The gap in r²SCAN is typically 20 to 30% too narrow, by our tests."], "caution": "Some of these results are doubtful; see the notes after them.", "structure": {"cell": {"a": 4.501, "c": 8.716}, "sites": [["Mg", "2a", 0, 0, 0], ["Al", "4d", 0, 0.5, 0.25], ["Ge", "2b", 0, 0, 0.5], ["N", "8i", 0.2318, 0.2318, 0.3687]], "relaxed_in": "r²SCAN", "starting_structure": "a calculated one from the Alexandria database"}, "values": {"net_doping_per_cm3": [1e+18, 1e+19, 1e+20, 1e+21], "seebeck_coefficient_microvolt_per_K": {"300 K": [756, 558, 362, 187], "600 K": [856, 658, 460, 266], "900 K": [896, 697, 499, 302]}, "seebeck_coefficient_with_scattering_by_density_of_states_microvolt_per_K": {"300 K": [649, 451, 259, 103], "600 K": [781, 582, 386, 202], "900 K": [856, 658, 461, 270]}, "seebeck_coefficient_by_axis_microvolt_per_K": {"a": {"300 K": [751, 553, 358, 180], "600 K": [850, 652, 454, 260], "900 K": [893, 694, 496, 299]}, "c": {"300 K": [765, 567, 372, 199], "600 K": [866, 668, 470, 275], "900 K": [900, 702, 503, 306]}}, "conductivity_over_relaxation_time_1e18_per_ohm_m_s": {"300 K": [0.014, 0.14, 1.4, 13], "600 K": [0.011, 0.11, 1.1, 10], "900 K": [0.0088, 0.088, 0.88, 8.6]}, "conductivity_over_relaxation_time_by_axis_1e18_per_ohm_m_s": {"a": {"300 K": [0.014, 0.14, 1.4, 13], "600 K": [0.01, 0.1, 1.0, 9.6], "900 K": [0.0081, 0.081, 0.81, 7.9]}, "c": {"300 K": [0.014, 0.14, 1.4, 13], "600 K": [0.012, 0.12, 1.2, 12], "900 K": [0.01, 0.1, 1.0, 9.9]}}, "fermi_level_below_the_valence_band_top_eV": {"300 K": [-0.15, -0.09, -0.03, 0.04], "600 K": [-0.38, -0.26, -0.14, -0.01], "900 K": [-0.63, -0.45, -0.27, -0.09]}, "conductivity_mass_in_electron_masses": {"300 K": [2.0, 2.0, 2.1, 2.2], "600 K": [2.6, 2.6, 2.7, 2.7], "900 K": [3.2, 3.2, 3.2, 3.3]}, "seebeck_mass_in_electron_masses": {"300 K": [7.6, 7.6, 7.8, 8.6], "600 K": [8.3, 8.3, 8.3, 8.3], "900 K": [7.5, 7.5, 7.5, 7.4]}, "highest_power_factor_over_relaxation_time_1e10_W_per_m_K2_s": {"300 K": 45, "600 K": 72, "900 K": 78}, "doping_at_that_power_factor_per_cm3": {"300 K": 1e+21, "600 K": 1e+21, "900 K": 1e+21}, "seebeck_coefficient_at_that_power_factor_microvolt_per_K": {"300 K": 187, "600 K": 266, "900 K": 302}, "gap_of_these_bands_eV": 3.94}, "ground_state": {"method": "r²SCAN", "program": "dft", "energy_above_hull_meV_per_atom": 38, "magnetic_order": "none"}, "notes_on_the_results": {"notes": ["The bands have a gap of 3.94 eV, against a gap of 3.95 eV without spin–orbit coupling.", "Within 0.3 eV of their top, the valence bands have maxima at Γ (one valley, shared by 2 bands) and at Γ (one valley, 0.12 eV lower).", "The highest power factor is sought among the dopings of 10¹⁷ to 10²¹ per cm³ that give the coefficient the carriers' own sign, and leave the Fermi level within 0.5 eV of the gap. At 300, 600 and 900 K it is still rising at one of those limits."]}, "run_times": {"this_property": ["r²SCAN+SOC single point with band energies, 3 runs (8 atoms, 5×5×5 k-mesh): from 8 s (bands at 50 k-points) to 13 s (bands at 174 k-points) on 16 vCPUs (AMD EPYC), summing to 30 s.", "BoltzTraP2, band interpolation and Boltzmann transport (8 atoms, 16 bands, 281 irreducible k-points): 11 s on 4 vCPUs (AMD EPYC).", "BoltzTraP2, band interpolation and search for valleys (8 atoms, 16 bands, 281 irreducible k-points): 7 s on 4 vCPUs (AMD EPYC).", "Together these used 9.2 vCPU-minutes."]}}